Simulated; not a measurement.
{"formula": "PtC10N2H10Cl4", "space_group": "C2/m", "property": "electric field gradients and quadrupole couplings", "method": {"name": "r²SCAN+rVV10", "program": "dft", "known_error": "In our tests on 74 crystals, 83 quadrupole couplings of various elements lay typically 10% from the measured ones, and within 25% four times in five, though small ones can be far off."}, "notes": ["The gradients are for atoms at rest. Vzz is the tensor's principal value of largest size. A coupling is the size of eQVzz/h, for the isotope's tabulated quadrupole moment Q (Stone, IAEA, INDC(NDS)-0833, 2021). A site's number counts its element's sites in the structure's order.", "Spin–orbit coupling is left out, which can move the gradients at and beside Pt. In our tests it moved some heavy elements' by next to nothing, and Bi's in Bi₂Se₃ by over half.", "Our tests had no ²H, and no ¹⁴N in a molecule. Where water or a CH₃, NH₃ or NH₄ group turns, a measured coupling is an average, and can be far smaller.", "The remaining notes are on the crystal's structure and ground state.", "With spin–orbit coupling a gap in r²SCAN+rVV10 is usually too narrow, so it needn't be nearer the real one than the gap without."], "caution": "The crystal's structure or ground state is in some doubt; see the notes after the results.", "structure": {"cell": {"a": 10.11, "b": 11.696, "c": 6.72, "beta": 129.63}, "sites": [["N", "4i", 0.2853, 0, 0.8401], ["H", "4i", 0.2193, 0, 0.6436], ["H", "8j", 0.0542, 0.315, 0.6833], ["H", "8j", 0.208, 0.3236, 0.1532], ["Pt", "2a", 0, 0, 0], ["C", "4i", 0.4557, 0, 0.3607], ["C", "8j", 0.0879, 0.3975, 0.7759], ["C", "8j", 0.1739, 0.3996, 0.0373], ["Cl", "8j", 0.1131, 0.1394, 0.3129]], "relaxed_in": "r²SCAN+rVV10", "starting_structure": "a measured one from the Crystallography Open Database"}, "values": {"sites": {"N": {"Vzz_1e21_V_per_m2": 1.71, "asymmetry": 0.16, "isotope": "14N", "quadrupole_coupling_size_MHz": 0.844, "highest_NQR_line_MHz": 0.667}, "H1": {"Vzz_1e21_V_per_m2": 2.81, "asymmetry": 0.1, "isotope": "2H", "quadrupole_coupling_size_MHz": 0.194, "highest_NQR_line_MHz": 0.151}, "H2": {"Vzz_1e21_V_per_m2": 2.85, "asymmetry": 0.08, "isotope": "2H", "quadrupole_coupling_size_MHz": 0.197, "highest_NQR_line_MHz": 0.152}, "H3": {"Vzz_1e21_V_per_m2": 2.71, "asymmetry": 0.07, "isotope": "2H", "quadrupole_coupling_size_MHz": 0.188, "highest_NQR_line_MHz": 0.144}, "Pt": {"Vzz_1e21_V_per_m2": null}, "C1": {"Vzz_1e21_V_per_m2": 3.52, "asymmetry": 0.3}, "C2": {"Vzz_1e21_V_per_m2": 3.21, "asymmetry": 0.22}, "C3": {"Vzz_1e21_V_per_m2": -3.47, "asymmetry": 0.76}, "Cl": {"Vzz_1e21_V_per_m2": 18.7, "asymmetry": 0.05, "Vzz_axis": "towards a neighbouring Pt", "isotope": "35Cl", "quadrupole_coupling_size_MHz": 37.0, "highest_NQR_line_MHz": 18.5}}}, "ground_state": {"method": "r²SCAN+rVV10", "program": "dft", "energy_above_hull_meV_per_atom": 188, "magnetic_order": "none"}, "notes_on_the_results": {"notes": ["In 10²¹ V/m², Vzz comes out as −13.3 (asymmetry 0.01) at Pt. That isn't given as a value, since it's what is left of large parts that cancel, on which our codes have disagreed.", "Among the atoms of Cl, Vzz lies along 2 different directions.", "By Löwdin's projections, Cl's p orbital along the axis of Vzz holds 1.62 electrons, and the two across it 1.95 each on average. These counts move charge from anions to cations, so they compare only between sites with like neighbours, and to about 0.03 electron. In our tests such counts followed large changes of a gradient, but not always those of about 10%.", "The remaining notes are on the crystal's structure and ground state.", "In our tests on crystals of molecules, so narrow a gap in r²SCAN+rVV10 was typically 25 to 40% narrower than HSE06's."]}, "run_times": {"this_property": ["r²SCAN+rVV10 single point with electric field gradients (27 atoms, 144 k-points): 13 s on 16 vCPUs (AMD EPYC).", "r²SCAN+rVV10 single point (27 atoms, 144 k-points): 15 s on 16 vCPUs (AMD EPYC).", "Together these used 7.5 vCPU-minutes."]}}